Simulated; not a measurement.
{"formula": "Ag2AsS3", "space_group": "Imm2", "property": "electric field gradients and quadrupole couplings", "method": {"name": "r²SCAN", "program": "dft", "known_error": "In our tests on 74 crystals, 83 quadrupole couplings of various elements lay typically 10% from the measured ones, and within 25% four times in five, though small ones can be far off."}, "notes": ["The gradients are for atoms at rest. Vzz is the tensor's principal value of largest size. A coupling is the size of eQVzz/h, for the isotope's tabulated quadrupole moment Q (Stone, IAEA, INDC(NDS)-0833, 2021). A site's number counts its element's sites in the structure's order."], "caution": "Some of these results are doubtful; see the notes after them.", "structure": {"cell": {"a": 4.353, "b": 11.466, "c": 5.441}, "sites": [["Ag", "4d", 0, 0.3434, 0], ["As", "2a", 0, 0, 0.0198], ["S", "2b", 0, 0.5, 0.3392], ["S", "4d", 0, 0.1551, 0.2607]], "relaxed_in": "r²SCAN", "starting_structure": "a calculated one from the Alexandria database"}, "values": {"sites": {"Ag": {"Vzz_1e21_V_per_m2": 2.44, "asymmetry": 0.75}, "As": {"Vzz_1e21_V_per_m2": 10.8, "asymmetry": 0.85, "Vzz_axis": "along a", "isotope": "75As", "quadrupole_coupling_size_MHz": 81.5, "highest_NQR_line_MHz": 45.4}, "S1": {"Vzz_1e21_V_per_m2": 21.1, "asymmetry": 0.55, "isotope": "33S", "quadrupole_coupling_size_MHz": 35.5, "highest_NQR_line_MHz": 18.6}, "S2": {"Vzz_1e21_V_per_m2": 16.8, "asymmetry": 0.12, "isotope": "33S", "quadrupole_coupling_size_MHz": 28.3, "highest_NQR_line_MHz": 14.2}}}, "ground_state": {"method": "r²SCAN", "program": "dft", "energy_above_hull_meV_per_atom": 38, "magnetic_order": "none"}, "notes_on_the_results": {"notes": ["By Löwdin's projections, As's p orbital along the axis of Vzz holds 0.88 electrons, and the two across it 0.93 each on average. These counts move charge from anions to cations, so they compare only between sites with like neighbours, and to about 0.03 electron. In our tests an imbalance of under 0.2 electron followed the gradient poorly.", "At Ag, S1 and S2, a coarser mesh of k-points may change the gradient by up to a quarter, or by 0.04 × 10²¹ V/m² where it is small.", "Where the asymmetry is near 1, Vzz's sign and axis say little."]}, "run_times": {"this_property": ["r²SCAN single point with electric field gradients, 2 runs (6 atoms): 15 s (1,536 k-points) and 23 s (3,087 k-points) on 16 vCPUs (AMD EPYC).", "r²SCAN single point (6 atoms, 768 k-points): 29 s on 4 vCPUs (AMD EPYC).", "Together these used 12 vCPU-minutes."]}}